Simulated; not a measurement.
{"formula": "Ti3WAl", "space_group": "C2/m", "property": "electric field gradients and quadrupole couplings", "method": {"name": "r²SCAN", "program": "dft", "known_error": "In our tests on 74 crystals, none a known magnet or with a U, 83 quadrupole couplings lay typically 10% from the measured ones, but small ones can be far off, and in four salts with nearly degenerate d orbitals Fe's Mössbauer splittings were mostly 1.6 to 3 times too large."}, "notes": ["The gradients are for atoms at rest. Vzz is the tensor's principal value of largest size. A coupling is the size of eQVzz/h, for the isotope's tabulated quadrupole moment Q (Stone, IAEA, INDC(NDS)-0833, 2021). A site's number counts its element's sites in the structure's order.", "Spin–orbit coupling is left out, which can move the gradients at and beside W. In our tests it moved some heavy elements' by next to nothing, and Bi's in Bi₂Se₃ by over half.", "We haven't compared a gradient at W with measurement, so the known error doesn't cover it.", "The gradients are those of the magnetic state, whose order, uneven filling of the orbitals or slight distortion can give a site a gradient or an asymmetry that the structure's symmetry forbids. Where it makes a site's atoms differ, the largest is given. An NQR line leaves out the hyperfine field of that order, which would split it.", "The remaining notes are on the crystal's structure and ground state.", "r²SCAN can give a metal moments that are too large, or that the real one lacks, and can choose the wrong order."], "caution": "Some of these results are doubtful; see the notes after them.", "values": {"sites": {"Ti1": {"Vzz_1e21_V_per_m2": -2.58, "asymmetry": 0.87, "isotope": "49Ti", "quadrupole_coupling_size_MHz": 15.4, "highest_NQR_line_MHz": 3.04}, "Ti2": {"Vzz_1e21_V_per_m2": -1.55, "asymmetry": 0.78, "isotope": "49Ti", "quadrupole_coupling_size_MHz": 9.27, "highest_NQR_line_MHz": 1.86}, "Ti3": {"Vzz_1e21_V_per_m2": 2.29, "asymmetry": 0.26, "isotope": "49Ti", "quadrupole_coupling_size_MHz": 13.7, "highest_NQR_line_MHz": 2.92}, "W": {"Vzz_1e21_V_per_m2": 9.21, "asymmetry": 0.92}, "Al": {"Vzz_1e21_V_per_m2": 1.41, "asymmetry": 0.0, "Vzz_axis": "along its bonds to Al and Ti", "isotope": "27Al", "quadrupole_coupling_size_MHz": 4.99, "highest_NQR_line_MHz": 1.5}}}, "structure": {"cell": {"a": 9.765, "b": 4.54, "c": 7.727, "beta": 106.67}, "sites": [["Ti", "4i", 0.055, 0, 0.351], ["Ti", "4i", 0.2524, 0, 0.7593], ["Ti", "4i", 0.4411, 0, 0.14], ["W", "4i", 0.1412, 0, 0.0495], ["Al", "4i", 0.3556, 0, 0.4458]], "relaxed_in": "r²SCAN", "starting_structure": "a calculated one from the Alexandria database"}, "ground_state": {"method": "r²SCAN", "program": "dft", "energy_above_hull_meV_per_atom": 60, "magnetic_order": "ferromagnetic"}, "notes_on_the_results": {"notes": ["By Löwdin's projections, Al's p orbital along the axis of Vzz holds 0.82 electrons, and the two across it 0.96 each on average. These counts move charge from anions to cations, so they compare only between sites with like neighbours, and to about 0.03 electron. In our tests an imbalance of under 0.2 electron followed the gradient poorly.", "At Ti1, Ti2, Ti3 and W, a coarser mesh of k-points may change the gradient by up to a quarter, or by 0.04 × 10²¹ V/m² where it is small.", "Where the asymmetry is near 1, Vzz's sign and axis say little."]}, "run_times": {"this_property": ["r²SCAN single point with electric field gradients, 2 runs (10 atoms, spin-polarised): 79 s (1,176 k-points) and 2.0 min (2,700 k-points) on 16 vCPUs (AMD EPYC).", "r²SCAN single point (10 atoms, 576 k-points, spin-polarised): 42 s on 16 vCPUs (AMD EPYC).", "Together these used 65 vCPU-minutes."]}}